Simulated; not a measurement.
{"formula": "Ti3TaN4", "space_group": "Pm-3m", "property": "vacancy", "of": {"defect": "N vacancy", "site": ["N", "3d", 0.5, 0, 0], "charge": 0}, "method": {"name": "r²SCAN supercell, relaxed in a fixed cell", "program": "dft", "known_error": "In 25 pure metals the vacancy's energy was 0.3 eV from the measured one on average and up to 1.1 eV off; no alloy or metallic compound was checked, and of magnetic compounds only two oxides, whose O vacancies were 0.3 and 0.9 eV too high."}, "notes": ["It is in a supercell of 72 atoms that repeats every 9.6 Å.", "In the compound the chemical potential of N is at most its element's, and wherever it is lower, the vacancy costs less by as much.", "An element's sites are numbered in the order in which the structure lists them.", "The values leave out spin–orbit coupling."], "structure": {"cell": {"a": 4.28}, "sites": [["Ti", "3c", 0, 0.5, 0.5], ["Ta", "1a", 0, 0, 0], ["N", "1b", 0.5, 0.5, 0.5], ["N", "3d", 0.5, 0, 0]], "relaxed_in": "r²SCAN", "starting_structure": "an ordered model of a disordered alloy, made by putting other elements into a structure from the Materials Project or the Crystallography Open Database and relaxing it with the learned potential PET-OMat"}, "values": {"formation_energy_with_its_atom_put_in_its_element_eV": 2.65, "the_same_with_no_atom_moved_eV": 2.71, "element_as": "N₂ molecules", "change_of_net_moment_muB": 0.0}, "ground_state": {"method": "r²SCAN", "program": "dft", "energy_above_hull_meV_per_atom": 64, "magnetic_order": "none"}, "notes_on_the_results": {"notes": ["Of the sites that DFT relaxed, the cheapest is N2.", "Relaxing moves the nearest atoms: 4 Ti by under 0.01 Å on average; 2 Ta by 0.03 Å inwards on average.", "A learned potential (PET-OMat) gave DFT its first guesses, and found no other low minimum by pushing the atoms around this vacancy. Also relaxed: N1, 0.25 eV higher (its largest move is Ti's 0.08 Å). That comparison is only on the relaxation's coarser k-points."]}, "run_times": {"this_property": ["The learned potential PET-OMat, relaxations of a supercell with a vacancy (71 atoms, 2 defect positions): 31 s on 16 vCPUs (AMD EPYC).", "r²SCAN relaxation in a fixed cell, 3 runs (3×3×3 k-mesh, 5 steps): from 27 s (71 atoms) to 40 s (72 atoms) on 16 vCPUs (AMD EPYC), summing to 1.8 min.", "r²SCAN single point, 8 runs: from 12 s (71 atoms, 3×3×3 k-mesh) to 2.4 min (71 atoms, 6×6×6 k-mesh) on 16 vCPUs (AMD EPYC), summing to 6.1 min.", "r²SCAN single point (8 atoms, 243 k-points): 11 s on 4 vCPUs (AMD EPYC).", "Together these used 2.2 vCPU-hours.", "Its runs, timed or not, include those on the perfect crystal, but not any shared ones behind its element's energy."]}}